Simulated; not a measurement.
{"formula": "WMo3", "space_group": "Pm-3n", "property": "electric field gradients and quadrupole couplings", "method": {"name": "r²SCAN", "program": "dft", "known_error": "In our tests on 74 crystals, 83 quadrupole couplings of various elements lay typically 10% from the measured ones, and within 25% four times in five, though small ones can be far off."}, "notes": ["The gradients are for atoms at rest. Vzz is the tensor's principal value of largest size. A coupling is the size of eQVzz/h, for the isotope's tabulated quadrupole moment Q (Stone, IAEA, INDC(NDS)-0833, 2021).", "Spin–orbit coupling is left out, which can move the gradients at and beside W. In our tests it moved some heavy elements' by next to nothing, and Bi's in Bi₂Se₃ by over half."], "caution": "The crystal's structure or ground state is in some doubt; see the notes after the results.", "values": {"sites": {"W": {"Vzz_1e21_V_per_m2": 0.0}, "Mo": {"Vzz_1e21_V_per_m2": 3.59, "asymmetry": 0.0, "Vzz_axis": "along ⟨100⟩ (towards a neighbouring Mo)", "isotope": "95Mo", "quadrupole_coupling_size_MHz": 1.91, "highest_NQR_line_MHz": 0.572}}}, "structure": {"cell": {"a": 5.034}, "sites": [["W", "2a", 0, 0, 0], ["Mo", "6c", 0.25, 0, 0.5]], "relaxed_in": "r²SCAN", "starting_structure": "a calculated one from the Alexandria database"}, "ground_state": {"method": "r²SCAN", "program": "dft", "energy_above_hull_meV_per_atom": 105, "magnetic_order": "none"}, "notes_on_the_results": {"notes": ["Among the atoms of Mo, Vzz lies along 3 different directions.", "By Löwdin's projections, Mo's d orbitals hold 5.25 electrons, and dxy + dx²−y² − (dxz + dyz)/2 − dz² is −0.11, with z along the axis of Vzz. These counts move charge from anions to cations, so they compare only between sites with like neighbours, and to about 0.03 electron. A positive imbalance makes Vzz more positive, but uneven p orbitals, which aren't counted, often outweigh it.", "The remaining notes are on the crystal's structure and ground state.", "Another structure of this formula, one from OQMD in space group Fm-3m, lies 104 meV per atom below the crystal."]}, "run_times": {"this_property": ["r²SCAN single point with electric field gradients, 2 runs (8 atoms): 12 s (1,458 k-points) and 18 s (3,456 k-points) on 4 vCPUs (AMD EPYC).", "r²SCAN single point (8 atoms, 686 k-points): 9 s on 4 vCPUs (AMD EPYC).", "Together these used 2.6 vCPU-minutes."]}}